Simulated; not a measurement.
{"formula": "CuMg2InS4", "space_group": "I-42m", "property": "point defect", "of": {"defect": "Al on Mg's site"}, "method": {"name": "r²SCAN supercell at one k-point, searched from several starting structures in PBEsol, corrected for its size, and set against HSE06's band edges", "program": "VASP 6.6.1, with our DFT code for the band edges and the permittivity, and pydefect 0.10.1 for the correction"}, "notes": ["Charges from +1 to −1 were calculated, in a supercell of 48 atoms whose images lie 10.5 Å apart. There, at one mean-value k-point, away from Γ, VASP relaxed eleven defect structures with PBEsol, and then, with r²SCAN, the best at each charge that the defect held. A relaxation stops, often at its first step in the second functional, once it is predicted to gain under 4 meV more in the first or 8 meV in the second, and that gain is counted. One that runs out of steps may have up to 50 meV left. The size correction (after Kumagai and Oba) uses a static permittivity of 7.9 to 8.0 by axis.", "The remaining notes are on the crystal's structure and ground state.", "r²SCAN puts Cu's and Ag's filled d levels too high, so such a compound's gap is typically 0.6 to 1.1 eV too narrow, and can close."], "caution": "Some of these results are doubtful; see the notes after them.", "values": {"host_band_gap_eV": 2.4, "stable_charges": [1, 0], "further_charges_may_be_stable": true, "transition_levels": [{"charges": "+1/0", "above_valence_band_eV": null, "below_conduction_band_eV": null}], "formation_energy_with_fermi_level_at_valence_band_top_eV": {"+1": -1.2, "0": null, "-1": 4.04}, "formation_energy_with_fermi_level_in_mid_gap_eV": 0.0, "growth_for_these_energies": {"favours_the_defect": "most", "chemical_potentials_from_elements_at_0_K_eV": {"Al": -1.57, "Mg": -2.2}, "in_equilibrium_with": ["the phases into which the crystal would decompose, in its place", "elemental Cu", "solid MgS from the Materials Project", "solid CuInS₂ from the Materials Project", "solid CuAlS₂ from the Materials Project", "solid MgIn₂S₄ from the Materials Project"]}, "unpaired_electrons": {"+1": 0, "0": 1}}, "structure": {"cell": {"a": 5.609, "c": 11.159}, "sites": [["Cu", "2a", 0, 0, 0], ["Mg", "4d", 0, 0.5, 0.25], ["In", "2b", 0, 0, 0.5], ["S", "8i", 0.2385, 0.2385, 0.1223]], "relaxed_in": "r²SCAN", "starting_structure": "a calculated one, made by putting other elements into a structure from the Materials Project or the Crystallography Open Database and relaxing it with the learned potential PET-OMat"}, "ground_state": {"method": "r²SCAN", "program": "our DFT code", "energy_above_hull_meV_per_atom": 28, "magnetic_order": "none"}, "notes_on_the_results": {"notes": ["Aligned by the mean electrostatic potential, HSE06's valence-band top lies 0.77 eV below r²SCAN's, and its conduction-band bottom 0.09 eV above r²SCAN's, whose gap is 1.54 eV with the supercell's settings. Unless it is said below, a deep level stays put while those edges move, so its depth changes by that edge's shift.", "It isn't known whether the defect can turn negative.", "At a charge of +1, it has 4 S at 2.29 Å, where Mg had 4 S at 2.44 Å. At a charge of 0 the defect has the localised electron. 37% of its orbital is on one In, with 45% in all on four S nearby. The In's 4 bonds to S, of 2.47 to 2.55 Å, lengthen by between 0.15 and 0.21 Å.", "At a charge of −1 it or the atoms near it can rearrange, but the best such structure that was found misses being stable by 0.64 eV where it comes nearest: it has 4 S at 2.23 to 2.35 Å, where Mg had 4 S at 2.44 Å, and one In atom has moved 0.7 Å towards the defect's site.", "These energies put the crystal 28 meV per atom above its competing phases of other formulas, which is within the functional's error, so it is taken as level with them, which narrows the chemical potentials' range or fixes them.", "The following capture's numbers are only for information, and aren't settled, since the energy of one of its two charges isn't. At a charge of 0 the defect can capture a hole from the valence-band top, which frees 2.20 eV. The atoms then move, by 2.6 amu^½ Å in mass-weighted distance, and give 0.62 eV to phonons, so the emission peaks at 1.58 eV. Of that relaxation, 0.09 eV is the correction for the cell's size, mostly for the ions' polarisation beyond it. The motion and its forces are only those within the cell. By the forces that set off that motion, the phonons' mean energy is 32 meV, and so the Huang–Rhys factor is 20. That makes the band 0.33 eV wide at half its height in the cold, and 0.45 eV at 300 K. The two states' parabolas cross 1.0 eV up, which is the classical barrier to capture without light. Any error in HSE06's gap passes into these energies.", "At a charge of 0 the electron is loosely trapped. In our tests such ones came out up to 1.1 eV deeper than in HSE06, so that charge's energy and levels aren't settled.", "These numbers aren't settled, and are only for information. With the Fermi level at the valence-band top, the formation energy came out at 1.00 eV at a charge of 0. A localised carrier's energy is from an orbital of the distorted cell without it, and moves with its band edge from r²SCAN to HSE06. Counted from the valence-band top, the runs put the level (+1/0) at 2.20 eV.", "With the Fermi level less than 1.20 eV above the valence-band top its energy is below zero, so it would form until it had pushed the Fermi level back.", "Only the nearest neighbours are listed, so longer bonds may be left out. HSE06 often makes so wide a gap too narrow, by a few tenths of an eV or, in the widest, by over 2 eV, so levels may lie further from one edge or both than is given, and one just inside the true gap may be missed. The edges' error also passes into the formation energies of charged states, and of those with a shallow or localised carrier."], "on_the_method": {"known_error": "Twenty donors' levels were 0.15 eV from measured ones on average, but the seven deeper than 0.1 eV were 0.4 off and the worst 1.4; formation energies were 0.5 eV off for Schottky and Frenkel pairs, nearly all in halides, and a like calculation of neutral oxygen vacancies was 0.8 eV off."}}, "run_times": {"this_property": ["Our DFT code, r²SCAN single point (8 atoms, 75 k-points): 8 s on 4 vCPUs (AMD EPYC).", "Our DFT code, HSE06 single point (8 atoms, 75 k-points): 22 s on 16 vCPUs (AMD EPYC).", "Our DFT code, r²SCAN single point with band energies (8 atoms, 5×5×5 k-mesh, bands at 4 k-points): 8 s on 4 vCPUs (AMD EPYC).", "Our DFT code, r²SCAN DFPT Γ-point phonons, permittivity and Born charges with their ground state (8 atoms, 5×5×5 k-mesh, further k-points of its own for the field's response): 29 s on 16 vCPUs (AMD EPYC).", "pydefect, finite-size charge corrections, 17 runs: 2 to 3 s each on 4 vCPUs (Intel Xeon), summing to 40 s.", "Its runs, timed or not, include those on the perfect crystal, and any on an element, but not those behind its hull of competing phases."]}}